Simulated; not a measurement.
{"material": "amorphous SiO₂/largely crystalline HfO₂ with an oxide layer of 50% V and 50% Y", "family": "dipole layers between amorphous silica and largely crystalline hafnia", "design": {"dopant": "V", "codopant": "Y", "share": 50}, "added_cations_1e14_per_cm2": {"V": 3.63, "Y": 3.63}, "method": "Learned potentials made this structure. NEP89 quenched the two films, and PET-MAD relaxed them, and then, with every mass set to 25 u, melted the middle of the stack at 5000 K, held it at 3200 K for 4.5 ps, cooled it to 1400 K in 9 ps and then to 100 K, and relaxed it. r²SCAN at 500 eV (PAW, Γ point, dipole correction) then relaxed it for up to 12 steps, towards 0.12 eV/Å. Atoms tagged 0 stayed where the potentials put them, and those tagged 2 moved as one body. The undoped stacks' and crystalline oxides' values were calculated beforehand in the DFT code, with the same PAW files. A threshold shift is the vacuum step of a blank, which is the same stack with a layer of HfO₂, less this stack's.", "check_against_measurements": "This method missed its check: for six elements, differences between mean shifts were 0.32 V off, where 0.25 was allowed and predicting no change gives 0.44. That supports a large change's direction, and not its size. The other quantities are unchecked. No measured shift was compared for V. Measured with Y alone, in other stacks: −0.14 V for 0.1 nm of its oxide, and −0.22 V for 0.7 nm (Zheng et al., IEEE Transactions on Electron Devices, 2022).", "limits": "There is no silicon channel, gate metal or fixed charge, and the layer was put at the interface by hand. The potentials have no explicit long-range electrostatics. PET-MAD's energies favour large dipoles more than r²SCAN's do, so it probably exaggerates differences between layers. The slab's free faces can set its gap. The melt's height is fixed by an assumed volume for each oxide, which the added thickness mostly repeats.", "note": "This is one small glass. Its step scatters from glass to glass by 0.6 to 1.2 V, depending on the layer, so only the mean of many is a prediction. A state's shares are as the DFT code divides it among the atoms, and another division would give other shares.", "zero_of_the_shifts": "The blank only adds HfO₂ to HfO₂, which should shift nothing, yet its vacuum step lies 0.26 ± 0.05 V from that of the stack with no layer, for an unknown cause. So the zero of these shifts is unsure by about that much, and those from the blank were mostly more negative than the measured ones. This layer's mean shift is negative from the blank and positive from the stack with no layer, so the calculation doesn't show which way it moves a threshold.", "threshold_shift_of_all_cells_V": {"mean": -0.261, "standard_error": 0.068, "cells": 127, "mean_from_the_stack_with_no_layer": 0.007}, "r2SCAN": {"vacuum_step_hafnia_less_silica_eV": -1.964, "slab_gap_eV": 2.427, "highest_filled_state_shares": {"Si": 0.0, "O": 0.95, "Hf": 0.03, "Y": 0.0, "V": 0.02}, "lowest_empty_state_shares": {"Si": 0.01, "O": 0.26, "Hf": 0.01, "Y": 0.01, "V": 0.71}, "threshold_shift_V": 0.358, "largest_force_left_eV_per_angstrom": 0.063, "dopants": {"V": {"effective_coordination_number": 3.68, "oxygen_bond_angstrom": 1.705, "share_of_its_oxygens_on_Si": 0.19, "share_of_its_oxygens_on_Hf": 0.44}, "Y": {"effective_coordination_number": 5.48, "oxygen_bond_angstrom": 2.259, "share_of_its_oxygens_on_Si": 0.27, "share_of_its_oxygens_on_Hf": 0.59}}, "Si_O_Si_bridges": 44, "oxygens_on_one_Si": 8, "O_O_bonds": 0}, "structure_from_the_learned_potentials": {"cell_angstrom": [10.5, 10.5, 30.0], "elements": "Si Si O O Si O O Si O Si Si Si O O O O Si Si O O O O Si O O O O O Si O Si O O O O O Si O Si O Si O O O O O O O O O Si O Si Si Si Si O Si O O O O O Si Si O O O O O O Si O Hf O Hf O O O O O O O O O Hf O Hf Hf O O O O O O Hf Hf O Hf Hf O O O O O O Hf Hf O Hf Hf Hf O O Hf O Hf O O Hf O Hf O O Hf Hf O Hf O O O O O O Hf O O O O Hf O Hf O O O Y O O O O O O V O V O O O Y O Y O O O O V V Y", "tags": "011000010001101000101101010110100101011010111000000101110001111011010101222121111121211212211212111121122221112122212222222212112221112211221111111111111111111111111111", "positions_angstrom": [[4.136, 7.156, 6.53], [7.644, 0.585, 13.457], [7.666, 3.432, 11.474], [8.192, 3.64, 8.848], [0.783, 10.255, 6.182], [3.46, 0.611, 9.214], [5.888, 6.121, 8.749], [3.066, 5.151, 12.848], [10.328, 5.417, 8.127], [1.398, 2.364, 6.676], [1.23, 7.497, 6.101], [6.911, 8.23, 12.87], [2.51, 8.136, 12.076], [1.045, 3.868, 6.252], [3.619, 4.651, 11.423], [9.166, 0.664, 9.047], [3.33, 0.616, 7.607], [4.938, 7.411, 9.146], [7.992, 5.575, 16.061], [4.761, 0.127, 7.068], [5.768, 3.686, 13.38], [7.602, 7.352, 11.668], [5.347, 4.935, 7.727], [2.646, 2.728, 10.208], [4.253, 4.158, 8.636], [7.196, 0.65, 15.03], [7.31, 9.97, 7.283], [1.323, 6.657, 10.126], [1.283, 7.063, 11.706], [4.71, 5.647, 6.411], [8.745, 3.829, 10.364], [0.608, 2.029, 8.057], [0.932, 1.259, 5.547], [1.019, 0.691, 10.293], [3.703, 7.352, 8.089], [4.074, 6.387, 13.185], [5.804, 9.42, 7.351], [5.275, 2.846, 10.776], [9.036, 6.932, 11.035], [8.168, 1.87, 6.902], [10.444, 1.568, 9.467], [9.794, 10.191, 6.778], [9.203, 1.184, 13.424], [6.598, 1.352, 12.527], [5.329, 8.583, 12.558], [0.265, 6.257, 5.658], [1.03, 7.616, 7.731], [5.348, 8.243, 6.283], [2.071, 10.156, 7.2], [5.714, 8.797, 8.855], [7.937, 3.423, 7.275], [10.018, 2.818, 10.412], [8.584, 0.428, 7.525], [2.583, 1.122, 10.489], [3.979, 3.635, 10.194], [4.093, 7.627, 12.132], [6.418, 3.913, 7.098], [10.377, 4.962, 6.565], [2.784, 7.264, 5.673], [4.426, 7.207, 10.627], [3.063, 0.693, 11.952], [9.168, 5.33, 10.812], [10.242, 7.493, 12.015], [0.256, 6.779, 8.896], [6.268, 2.898, 12.082], [7.761, 9.589, 12.912], [2.973, 2.084, 6.977], [9.42, 7.494, 9.537], [0.846, 8.879, 5.331], [1.582, 5.748, 12.61], [8.918, 4.305, 6.32], [1.982, 3.579, 15.464], [3.574, 0.305, 24.605], [10.193, 7.303, 23.142], [6.06, 2.054, 22.841], [9.121, 5.478, 20.48], [6.057, 5.553, 22.849], [4.818, 7.35, 21.032], [9.886, 3.681, 21.047], [6.794, 1.854, 19.997], [5.329, 5.913, 15.784], [9.106, 2.334, 15.812], [0.808, 9.051, 22.849], [3.067, 3.624, 16.671], [0.806, 5.554, 22.855], [0.976, 7.436, 19.019], [7.706, 6.958, 20.212], [2.28, 2.054, 24.233], [5.567, 0.339, 19.1], [8.822, 3.802, 24.61], [8.783, 2.059, 22.646], [4.602, 8.987, 19.058], [2.126, 0.423, 20.768], [3.536, 2.06, 22.649], [4.456, 2.184, 19.032], [10.193, 3.803, 23.138], [3.112, 2.204, 20.523], [2.463, 5.972, 18.592], [1.631, 4.181, 18.274], [8.682, 2.122, 20.418], [6.058, 9.052, 22.846], [9.613, 0.326, 20.879], [2.282, 4.103, 20.351], [3.534, 9.051, 22.653], [3.571, 3.803, 24.608], [8.78, 5.552, 22.653], [2.279, 5.552, 24.238], [3.24, 9.164, 20.564], [0.684, 4.124, 16.318], [8.721, 8.84, 20.514], [2.279, 9.052, 24.237], [8.609, 0.505, 16.666], [8.822, 0.306, 24.6], [8.82, 7.303, 24.611], [7.528, 9.052, 24.234], [10.143, 7.23, 20.928], [10.196, 0.304, 23.133], [6.381, 3.802, 24.659], [3.531, 5.552, 22.651], [7.53, 2.054, 24.23], [3.571, 7.302, 24.606], [4.946, 0.304, 23.135], [6.383, 0.305, 24.659], [1.131, 3.802, 24.665], [3.532, 5.705, 20.47], [7.528, 5.552, 24.236], [6.799, 0.24, 17.409], [5.884, 3.643, 19.2], [1.133, 0.304, 24.659], [1.13, 7.305, 24.669], [6.38, 7.304, 24.662], [9.172, 1.724, 18.462], [4.658, 0.296, 20.978], [6.663, 7.623, 17.346], [4.942, 3.803, 23.134], [8.782, 9.049, 22.651], [9.857, 8.878, 18.941], [2.253, 7.325, 20.702], [0.808, 2.055, 22.846], [4.943, 7.301, 23.136], [5.177, 5.6, 19.109], [5.989, 7.532, 19.275], [7.884, 4.159, 19.488], [0.264, 0.174, 16.892], [1.323, 9.488, 14.684], [5.153, 3.754, 15.453], [4.748, 3.847, 21.016], [10.313, 5.296, 18.769], [4.516, 1.608, 15.082], [9.916, 3.783, 13.687], [7.009, 7.519, 14.31], [6.994, 9.423, 19.802], [6.764, 6.724, 15.877], [1.976, 9.122, 18.938], [0.323, 9.156, 16.011], [4.655, 9.593, 15.06], [1.432, 2.163, 14.728], [2.903, 4.228, 14.212], [8.741, 4.008, 17.303], [1.666, 2.27, 18.885], [2.98, 0.288, 13.999], [4.361, 0.321, 17.336], [6.486, 3.449, 17.259], [0.771, 7.786, 16.9], [9.114, 9.25, 15.722], [10.092, 2.377, 14.353], [5.315, 0.314, 15.97], [0.654, 0.354, 19.091]]}, "structure_after_r2SCAN": {"cell_angstrom": [10.5, 10.5, 30.0], "elements": "Si Si O O Si O O Si O Si Si Si O O O O Si Si O O O O Si O O O O O Si O Si O O O O O Si O Si O Si O O O O O O O O O Si O Si Si Si Si O Si O O O O O Si Si O O O O O O Si O Hf O Hf O O O O O O O O O Hf O Hf Hf O O O O O O Hf Hf O Hf Hf O O O O O O Hf Hf O Hf Hf Hf O O Hf O Hf O O Hf O Hf O O Hf Hf O Hf O O O O O O Hf O O O O Hf O Hf O O O Y O O O O O O V O V O O O Y O Y O O O O V V Y", "tags": "011000010001101000101101010110100101011010111000000101110001111011010101222121111121211212211212111121122221112122212222222212112221112211221111111111111111111111111111", "positions_angstrom": [[4.136, 7.156, 6.53], [7.713, 0.557, 13.18], [7.671, 3.508, 11.435], [8.192, 3.64, 8.848], [0.783, 10.255, 6.182], [3.46, 0.611, 9.214], [5.888, 6.121, 8.749], [3.035, 5.204, 12.77], [10.328, 5.417, 8.127], [1.398, 2.364, 6.676], [1.23, 7.497, 6.101], [6.896, 8.239, 12.654], [2.494, 8.188, 12.005], [1.045, 3.868, 6.252], [3.566, 4.696, 11.352], [9.166, 0.664, 9.047], [3.33, 0.616, 7.607], [4.938, 7.411, 9.146], [8.2, 5.597, 15.824], [4.761, 0.127, 7.068], [5.769, 3.712, 13.268], [7.535, 7.301, 11.483], [5.347, 4.935, 7.727], [2.617, 2.738, 10.194], [4.253, 4.158, 8.636], [7.326, 0.551, 14.768], [7.31, 9.97, 7.283], [1.31, 6.665, 10.126], [1.243, 7.122, 11.687], [4.71, 5.647, 6.411], [8.778, 3.85, 10.339], [0.608, 2.029, 8.057], [0.932, 1.259, 5.547], [1.015, 0.687, 10.295], [3.703, 7.352, 8.089], [4.045, 6.427, 13.139], [5.804, 9.42, 7.351], [5.25, 2.874, 10.72], [9.021, 6.944, 10.957], [8.168, 1.87, 6.902], [10.445, 1.565, 9.462], [9.794, 10.191, 6.778], [9.265, 1.141, 13.082], [6.62, 1.374, 12.36], [5.31, 8.619, 12.427], [0.265, 6.257, 5.658], [1.03, 7.616, 7.731], [5.348, 8.243, 6.283], [2.071, 10.156, 7.2], [5.714, 8.797, 8.855], [7.937, 3.423, 7.275], [10.032, 2.821, 10.408], [8.584, 0.428, 7.525], [2.575, 1.134, 10.46], [3.945, 3.65, 10.167], [4.061, 7.65, 12.074], [6.418, 3.913, 7.098], [10.377, 4.962, 6.565], [2.784, 7.264, 5.673], [4.395, 7.163, 10.599], [3.12, 0.704, 11.894], [9.225, 5.349, 10.758], [10.193, 7.534, 11.967], [0.256, 6.779, 8.896], [6.277, 2.925, 11.981], [7.768, 9.58, 12.584], [2.973, 2.084, 6.977], [9.418, 7.521, 9.478], [0.846, 8.879, 5.331], [1.553, 5.825, 12.608], [8.918, 4.305, 6.32], [2.009, 3.489, 15.257], [3.744, 0.231, 24.277], [10.364, 7.229, 22.814], [6.23, 1.979, 22.514], [9.276, 5.415, 20.171], [6.228, 5.478, 22.521], [4.983, 7.276, 20.711], [10.066, 3.616, 20.722], [6.981, 1.79, 19.705], [5.515, 5.848, 15.616], [9.233, 2.225, 15.493], [0.979, 8.977, 22.521], [3.109, 3.492, 16.452], [0.976, 5.48, 22.527], [1.134, 7.344, 18.71], [7.878, 6.892, 19.89], [2.451, 1.98, 23.906], [5.75, 0.273, 18.818], [8.992, 3.728, 24.282], [8.953, 1.984, 22.318], [4.774, 8.918, 18.751], [2.298, 0.32, 20.449], [3.706, 1.986, 22.322], [4.636, 2.137, 18.728], [10.364, 3.729, 22.811], [3.288, 2.102, 20.212], [2.633, 5.871, 18.287], [1.746, 4.101, 18.054], [8.873, 2.056, 20.091], [6.229, 8.978, 22.518], [9.793, 0.248, 20.554], [2.462, 4.022, 20.069], [3.704, 8.977, 22.325], [3.742, 3.728, 24.28], [8.95, 5.478, 22.325], [2.45, 5.478, 23.91], [3.403, 9.071, 20.238], [0.728, 4.038, 16.11], [8.892, 8.772, 20.191], [2.45, 8.977, 23.909], [8.764, 0.394, 16.371], [8.993, 0.231, 24.272], [8.991, 7.229, 24.284], [7.699, 8.977, 23.906], [10.314, 7.163, 20.602], [10.367, 0.229, 22.805], [6.551, 3.728, 24.331], [3.701, 5.478, 22.324], [7.701, 1.98, 23.902], [3.741, 7.228, 24.279], [5.117, 0.229, 22.807], [6.554, 0.231, 24.332], [1.301, 3.727, 24.338], [3.717, 5.626, 20.146], [7.699, 5.477, 23.909], [6.968, 0.167, 17.137], [6.074, 3.575, 18.908], [1.304, 0.23, 24.332], [1.301, 7.231, 24.341], [6.551, 7.229, 24.334], [9.35, 1.628, 18.143], [4.814, 0.242, 20.664], [6.85, 7.65, 17.064], [5.113, 3.728, 22.806], [8.953, 8.975, 22.323], [10.008, 8.8, 18.608], [2.422, 7.235, 20.385], [0.979, 1.981, 22.518], [5.114, 7.227, 22.808], [5.364, 5.534, 18.79], [6.161, 7.47, 18.972], [8.071, 4.078, 19.172], [0.419, 0.032, 16.578], [1.437, 9.332, 14.41], [5.171, 3.701, 15.301], [4.934, 3.79, 20.699], [10.473, 5.249, 18.482], [4.673, 1.531, 14.85], [10.015, 3.74, 13.439], [7.07, 7.542, 14.092], [7.155, 9.35, 19.52], [6.927, 6.699, 15.636], [2.14, 9.02, 18.611], [0.432, 9.002, 15.721], [4.8, 9.506, 14.879], [1.502, 2.082, 14.496], [2.909, 4.203, 14.06], [8.905, 3.94, 16.971], [1.814, 2.182, 18.639], [3.073, 0.205, 13.88], [4.523, 0.276, 17.095], [6.646, 3.377, 16.964], [0.901, 7.631, 16.6], [9.229, 9.148, 15.411], [10.184, 2.296, 14.025], [5.488, 0.246, 15.727], [0.824, 0.264, 18.771]]}, "run_times": ["melt and quench of 2 cells with the learned potential PET-MAD, 64 runs (168 atoms): 2,280 to 5,525 s each on 4 vCPUs (AMD EPYC, Intel Xeon).", "r²SCAN relaxation, 128 runs (168 atoms): 89 to 735 s each on 16 vCPUs (AMD EPYC, Intel Xeon).", "HSE06 single point, 4 runs (168 atoms): 454 to 712 s each on 16 vCPUs (AMD EPYC)."]}